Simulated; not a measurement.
{"film": "amorphous In–Ga–Zn oxide (In:Ga:Zn = 2:3:1)", "defect": "an oxygen vacancy", "series": "Oxygen vacancies in amorphous In–Ga–Zn oxide (In:Ga:Zn = 2:3:1), from site to site", "method": "Plane-wave PAW DFT in our DFT code, at the one k-point (¼, ¼, ¼) and at the film's own fixed lattice. r²SCAN found the structures, with the middle of a smooth cutoff at 330 eV in the searches and then at 540 eV. HSE06, DD-PBE0 and HISS are single points at those structures, at 510 eV. DD-PBE0 has 1/ε∞ = 0.282 of exact exchange, by the film's calculated ε∞, and HISS is a double range-separated hybrid. An even number of electrons was relaxed without spin, and then tested for a lower magnetic state in r²SCAN, but in the hybrids only at saddles with a narrow gap. \"HSE06, relaxed\" is no single point, but has each structure converged again in HSE06. At each charge DFT relaxed starting structures about the site, and for a full shell that stayed there a learned potential proposed more. The lowest form at the site was taken, which needn't be the lowest in the cell. Where hops were searched, it then settled, step by step, into any lower minimum that it reaches with its electrons kept, either over less than 0.2 eV or, if that minimum is no hop away, by a way no higher than its lowest hop. Values are for the settled form unless they say otherwise. A vacancy lies at that O site of the perfect film which is left over when all O are matched to those by the least movement, so it can move while trapped electrons stay on some of the same metals. An ionised one often settles at another site, and its main level then includes that move. Annealing, which wasn't done, would let an ionised one find lower sites and the glass close up further about it, and so raise its levels. A formation energy has the Fermi level at the conduction edge, counts O from ½O₂ and H from ½H₂ at rest, and has Kumagai and Oba's correction for a charge's images. A level (q/q′) is the Fermi level at which those charges tie. Levels are counted from the same method's conduction edge in the perfect cell, with its atoms at rest, so a negative one is in the gap and a positive one in the band. That edge is at Γ, from a 2×2×2 mesh. Electrons that spread over more than a quarter of the atoms are the band's, and give no value. Atoms' shares and charges, lengths and harmonic wavenumbers are r²SCAN's. A free energy adds the ideal gas and three modes for each atom that comes or goes, and no other change in the film's vibrations or edges. To see whether the glass itself had relaxed, each full shell's form was undone, with any missing O put back in the best of up to 25 holes. A form one hop away wasn't, and may include such a gain. It's the end of one of the lowest few hops, and others may end lower. In, Ga and Zn count as bonded to O within 2.65, 2.35 and 2.5 Å, and to H within 2.45, 2.2 and 2.25. A bond to O is broken or made if it passes that by 0.15 Å on both sides. Coordinates are in Å from the O, the vacant site, the H or the middle of two H.", "film's_making": "The film is modelled by 8 cubic, periodic and stoichiometric cells of 174 atoms, with no surface and no hydrogen of their own. A learned potential cooled each from a melt, at 10 K/ps from 1,900 to 700 K, at no pressure. r²SCAN relaxed the cells to zero pressure, though a cube keeps a shear stress of about 1 GPa, and aged them: it put a vacancy (neutral, and +2) or a proton at each O, or a hydride beside each metal atom, relaxed, undid that and relaxed again, and kept any form that was over 0.04 eV lower with no O–O or metal–metal bond. A wider search can still find lower ones. A sputtered or ALD film isn't made so, and its structure may differ.", "known_errors": "At 34 sites r²SCAN's search was repeated with twice the effort and another seed. Of their 60 forms, 49 kept their energy within 0.05 eV. Seven came out lower, by up to 0.4 eV (about 30% of r²SCAN's gap), and four higher, by up to 0.75. Forms in five compositions were relaxed again in cells eight times as large, in r²SCAN at the lower cutoff and with no new search. Some bare vacancies then gave their electrons to the band, and fell by 0.4 to 1.5 eV (30% of r²SCAN's gap or more), so the small cell can hold forms that a film wouldn't. They were all three neutral ones whose filled level lay within 0.3 eV of the conduction edge, three of 13 from there to 0.7, and seven of nine at +1 within 0.6, but none of 13 deeper forms. With electrons kept at the defect, 39 levels moved by 0.05 eV (root mean square; 4% of that gap), and 81 formation energies by 0.06, but 20 others, in which more than five atoms move over 0.5 Å, by 0.18 (15%). At the same structures, 16 r²SCAN levels differed in VASP by 0.04 eV, and 40 formation energies by 0.07 (root mean squares; 3 and 5% of the gap). From each method's conduction edge, 29 levels lay on average 0.57 eV higher in r²SCAN than in the RPA with G₀W₀'s edge, and 0.40 higher in HSE06 (19 and 14% of G₀W₀'s gap). DD-PBE0's and HISS's differed from the RPA's by 2 and 5% of it (root mean squares), though their gaps are 17% wider. Where the ionised vacancy barely stays at its site, how far it settles depends on the search. ", "lab_check": "We found no measured thermodynamic level or formation energy of this defect in an amorphous film, so those and their trends with composition are unchecked. In crystalline ZnO, each method makes the vacancy deep, with no stable +1 charge, as is observed. Its filled level's depth there was 32% (1.0 eV) less than its absorption peak's energy in HSE06, which misses our bar of 0.8 eV, and 9 to 11% less in DD-PBE0 and HISS. With no bar set, 53 neutral vacancies' filled levels in amorphous InGaZnO₄ were compared with the mean optical depths of states in two sorts of transistor, which were put down to vacancies only by comparison with DFT. On average HSE06's were 17 and 31% too shallow, DD-PBE0's 36 and 13% too deep, and HISS's within 15%. HSE06's gap of amorphous InGaZnO₄ is 21% under measured ones, and DD-PBE0's and HISS's are 8 to 9% over.", "cell": {"atoms": "In24 Ga36 Zn12 O102", "side_Å": 12.98, "film's_density_g/cm³": 5.81}, "site": "cell 7, site 93 (In3), an O that was chosen at random, apart from its cell's others", "that_O_in_the_perfect_film": {"its_metals_(and_how_many_O_each_has)": "In at 2.05 Å (4 O), In at 2.08 Å (5 O), In at 2.11 Å (5 O)", "Bader_charge_e": -1.28, "electron's_potential_energy_over_the_mean_at_O_eV": 0.71, "atoms_within_3.5_Å_xyz": "O 0.00 0.00 0.00; In 1.52 1.37 -0.03; In 0.63 -1.64 -1.12; In -2.03 0.02 -0.57; O -1.15 -1.17 -2.17; O -2.43 -1.32 0.94; O 2.62 0.32 -1.42; O 0.12 -1.66 2.59; O -2.32 2.03 0.01; O 2.14 1.22 1.89; O -0.45 -3.16 0.02; Ga -1.21 -2.50 1.57; Zn 1.08 0.01 3.00; O 0.53 3.12 -0.56; O 2.44 -2.24 -0.19; O 0.54 1.49 -3.08"}, "cell's_gap_eV": {"r²SCAN": 1.61, "HSE06": 2.69, "DD-PBE0": 3.7, "HISS": 3.66, "HSE06, relaxed": 2.75}, "calculated_static_permittivity_in_the_correction": 12.9, "charges": [{"charge": "+2", "starting_structures": "27, of which 3 went to another place or bonding", "has_settled_at_another_O_site": {"its_metals_(and_how_many_O_each_has)": "Ga at 1.81 Å (4 O), Zn at 1.85 Å (4 O), In at 2.06 Å (5 O)", "Bader_charge_e": -1.3, "electron's_potential_energy_over_the_mean_at_O_eV": 0.57}, "from_the_chosen_site_Å": 2.92, "film's_change": {"furthest_move": "O by 2.18 Å", "move_over_0.5_Å": "9 O, 2 Ga and 1 In", "bonds_broken": "2 Ga–O and 3 Zn–O", "bonds_made": "5 In–O, 1 Ga–O and 1 Zn–O"}, "atoms_within_3.5_Å_xyz": "Zn -1.29 0.06 1.13; O 0.25 -1.04 1.43; Ga 1.72 -0.68 0.40; O 1.91 0.89 -0.56; In 0.31 1.53 -1.69; O -1.53 1.85 0.36; O 2.03 -1.75 -1.05; O -1.60 -1.81 -1.75; O -1.45 0.93 -2.57; O -1.00 0.63 3.03; O -3.25 -0.17 0.60", "formation_energy_eV": {"r²SCAN": 2.51, "HSE06": 2.68, "DD-PBE0": 3.55, "HISS": 3.59, "HSE06, relaxed": 2.82}, "of_which_the_images'_correction_in_r²SCAN_eV": 0.43, "a_lower_form_one_hop_away": {"hop": "the vacancy moves", "barrier_in_r²SCAN_eV": 1.27, "formation_energy_eV": {"r²SCAN": 1.77, "HSE06": 2.0, "DD-PBE0": 2.9, "HISS": 3.11, "HSE06, relaxed": 2.11}}, "formation_energy_at_the_chosen_site,_before_it_settles_eV": {"r²SCAN": 2.88, "HSE06": 3.04, "DD-PBE0": 3.91, "HISS": 3.96, "HSE06, relaxed": 3.16}}, {"charge": "+1", "starting_structures": "4, of which 2 gave electrons to the conduction band", "trapped_electrons": {"of_the_highest_filled_level": "In with 3 O has 27% (and gains 0.46 e), In with 4 O has 6% (and gains 0.12 e), In with 5 O has 6% (and gains 0.11 e)", "closest_of_those_metals": "In–In at 3.16 Å, against 3.33 in the perfect film"}, "film's_change": {"furthest_move": "O by 0.53 Å", "move_over_0.5_Å": "1 O", "bonds_broken": "1 Zn–O", "bonds_made": "1 In–O"}, "trapped_electrons'_Kohn–Sham_level_eV": {"r²SCAN": -0.81, "HSE06": -1.34, "DD-PBE0": -2.23, "HISS": -1.87, "HSE06, relaxed": -1.37}, "formation_energy_eV": {"r²SCAN": 3.65, "HSE06": 3.67, "DD-PBE0": 4.15, "HISS": 4.39, "HSE06, relaxed": 3.74}, "of_which_the_images'_correction_in_r²SCAN_eV": 0.12}, {"charge": "0", "starting_structures": "38, of which 4 gave electrons to the conduction band", "trapped_electrons": {"of_the_highest_filled_level": "In with 3 O has 22% (and gains 0.72 e), In with 4 O has 10% (and gains 0.32 e), In with 4 O has 6% (and gains 0.16 e)", "closest_of_those_metals": "In–In at 2.84 Å, against 3.33 in the perfect film"}, "film's_change": {"furthest_move": "In by 0.60 Å", "move_over_0.5_Å": "1 In"}, "atoms_within_3.5_Å_xyz": "In 1.08 0.95 -0.06; In 0.62 -1.65 -1.11; In -2.10 0.06 -0.69; O -1.12 -1.08 -2.20; O -2.29 -1.13 0.96; O 2.05 1.09 1.76; O 2.64 0.35 -1.40; O 0.18 -1.67 2.49; O -2.25 2.02 0.02; O 0.57 2.99 -0.50; Ga -1.20 -2.47 1.54; O -0.52 -3.14 -0.03; Zn 1.10 0.00 3.08; O 2.43 -2.26 -0.17; O 0.53 1.48 -3.08", "trapped_electrons'_Kohn–Sham_level_eV": {"r²SCAN": -0.85, "HSE06": -1.45, "DD-PBE0": -2.34, "HISS": -1.96, "HSE06, relaxed": -1.52}, "formation_energy_eV": {"r²SCAN": 3.17, "HSE06": 2.93, "DD-PBE0": 3.0, "HISS": 3.34, "HSE06, relaxed": 2.94}}], "level_(+2/0)_from_the_conduction_edge_eV": {"r²SCAN": 0.33, "HSE06": 0.13, "DD-PBE0": -0.28, "HISS": -0.13, "HSE06, relaxed": 0.06}, "that_level_with_the_lower_forms_one_hop_away_eV": {"r²SCAN": 0.7, "HSE06": 0.47, "DD-PBE0": 0.05, "HISS": 0.11, "HSE06, relaxed": 0.42}, "stable_charge_at_the_conduction_edge,_before_any_hop": {"r²SCAN": "+2", "HSE06": "+2", "DD-PBE0": "0", "HISS": "0", "HSE06, relaxed": "+2"}, "those_methods_agree_on_it": false, "levels_with_every_charge_at_the_chosen_site_eV": {"(+2/0)": {"r²SCAN": 0.14, "HSE06": -0.05, "DD-PBE0": -0.46, "HISS": -0.31, "HSE06, relaxed": -0.11}, "(+2/+1)": {"r²SCAN": 0.76, "HSE06": 0.62, "DD-PBE0": 0.23, "HISS": 0.43, "HSE06, relaxed": 0.58}, "(+1/0)": {"r²SCAN": -0.47, "HSE06": -0.73, "DD-PBE0": -1.15, "HISS": -1.06, "HSE06, relaxed": -0.79}}, "correlation_energy_U_there,_the_second_electron's_level_less_the_first's_eV": {"r²SCAN": -1.24, "HSE06": -1.35, "DD-PBE0": -1.38, "HISS": -1.49, "HSE06, relaxed": -1.37}, "notes": ["In DD-PBE0 and HISS, the other charge is the stable one after that hop.", "HSE06's relaxation of the perfect film moved an atom by 0.5 Å, so its formation energies may include a change of the film's own."], "note_on_the_runs": "A run of rough relaxations has up to four, with the time of all and the steps of the longest.", "run_times": ["rough r²SCAN relaxations of a search, in our DFT code, 17 runs (173 atoms): 96 to 321 s each on 8 vCPUs (AMD EPYC).", "relaxations with a learned potential, and not DFT, 2 runs (173 atoms): 6 to 7 s each on one shared H100.", "rough r²SCAN relaxations of a search, in our DFT code, 20 runs (173 to 174 atoms): 67 to 1,717 s each on 4 vCPUs (AMD EPYC, Intel Xeon).", "r²SCAN relaxation and single point, in our DFT code, 5 runs (173 to 174 atoms): 235 to 444 s each on 8 vCPUs (AMD EPYC, AMD EPYC 9755, Intel Xeon).", "single points in HSE06, DD-PBE0, HISS, with the search for lower states, in our DFT code, 2 runs (173 atoms): 47 to 102 s each on one H100.", "HSE06 relaxation and single point, in our DFT code (173 atoms): 23 s on one H100.", "single points in HSE06, DD-PBE0, HISS, with the search for lower states, in our DFT code, 2 runs (173 atoms): 940 to 1,605 s each on 16 vCPUs (AMD EPYC, Intel Xeon).", "HSE06 relaxation and single point, in our DFT code, 3 runs (173 atoms): 419 to 6,271 s each on 16 vCPUs (AMD EPYC, Intel Xeon).", "the molecule O₂ in each method, in our DFT code (2 atoms): 42 s on one H200.", "r²SCAN force constants by finite differences, in our DFT code (174 atoms): 179 s on 8 vCPUs (AMD EPYC).", "rough r²SCAN relaxations of a search, in our DFT code (174 atoms): 10 s on one H200.", "r²SCAN relaxation and single point, in our DFT code (174 atoms): 14 s on one H200.", "single points in HSE06, DD-PBE0, HISS, with the search for lower states, in our DFT code (174 atoms): 54 s on one H200.", "HSE06 relaxation and single point, in our DFT code (174 atoms): 26 s on one H200.", "single points in r²SCAN, HSE06, DD-PBE0, HISS, with the search for lower states, in our DFT code (174 atoms): 125 s on one H200.", "single points in HSE06, with the search for lower states, in our DFT code (174 atoms): 35 s on one H200."]}